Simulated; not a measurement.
{"formula": "TaCoGe", "space_group": "F-43m", "property": "infrared spectrum", "method": {"name": "r²SCAN, from the harmonic vibrations at Γ and the Born charges", "program": "dft", "known_error": "In our tests of r²SCAN on 200 measured infrared and Raman lines of 41 crystals, half of the frequencies were within 1.6% and nine in ten within 7%, soft ones worst, but no intensity was compared with a measurement."}, "notes": ["By symmetry, the optical modes are 2T2, seen in both Raman and infrared spectra.", "Only a few kinds of bond are examined in naming a mode's motion, so it may also stretch others.", "The lines are at their harmonic, transverse frequencies. Stability away from Γ wasn't calculated. Intensities are areas, averaged over directions and for a mole of the formula as it's written. A relative one has the largest as 100. Only the main shares of the kinetic energy are given.", "The values leave out spin–orbit coupling.", "The remaining notes are on the crystal's structure and ground state.", "In an intermetallic compound, boride, carbide or silicide of a transition metal, the gap in r²SCAN can be too wide as well as too narrow."], "structure": {"cell": {"a": 5.663}, "sites": [["Ta", "4a", 0, 0, 0], ["Co", "4c", 0.25, 0.25, 0.25], ["Ge", "4b", 0.5, 0.5, 0.5]], "relaxed_in": "r²SCAN", "starting_structure": "a calculated one from the Alexandria database"}, "values": {"infrared_active_lines": 2, "strongest_line_cm-1": 284, "its_intensity_km_per_mol": 1894, "total_intensity_km_per_mol": 1960, "highest_polar_longitudinal_frequency_cm-1": 346, "lines": [{"frequency_cm-1": 211, "symmetry": "T2", "relative_intensity": 3, "raman_active": true, "kinetic_energy": "Ge 63%, Ta 35%"}, {"frequency_cm-1": 284, "symmetry": "T2", "relative_intensity": 100, "raman_active": true, "kinetic_energy": "Co 79%", "motion": "stretches Co–Ge"}]}, "ground_state": {"method": "r²SCAN", "program": "dft", "energy_above_hull_meV_per_atom": 0, "magnetic_order": "none"}, "notes_on_the_results": {"notes": ["The Born charges, as means over directions and each element's atoms, are 4.11 for Ta, −5.66 for Co and 1.55 for Ge. A flat surface's strongest phonon polariton, at which the permittivity is −1, lies at 343 cm⁻¹."]}, "run_times": {"this_property": ["r²SCAN DFPT Γ-point phonons, permittivity and Born charges with their ground state (3 atoms, 7×7×7 k-mesh, further k-points of its own for the field's response): 21 s on 4 vCPUs (Intel Xeon)."]}}